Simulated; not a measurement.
{"material": "YIn3", "space_group": "Pm-3m (221)", "method": "Plane-wave PAW DFT in our DFT code, on a perfect, fully ordered crystal, which may really be disordered, or stable only at another pressure or temperature. The main method, r²SCAN, relaxed it at 0 K within its space group, and searched its primitive cell for a lower electronic or magnetic state. Its Fermi surface is in r²SCAN, PBEsol, LAK (the meta-GGA of Lebeda, Aschebrock and Kümmel), HSE06 and r²SCAN with spin–orbit coupling, all from that structure and any moments, with no further search. Spin–orbit coupling is left out unless it's named. The interpolated bands were cut into sheets at a row of energies, for a thermal mean at 295 K, and Chambers's formula was summed over the electrons' semiclassical orbits on them, without magnetic breakdown. Except in any section on phonons, the scattering isn't calculated. Every state is assumed to have either the same mean free path λ or the same relaxation time, whose size then cancels from the weak-field Hall coefficient. In r²SCAN, PBEsol, LAK, HSE06 and r²SCAN with spin–orbit coupling the sheets are the program's coarser ones, since the run with the usual ones failed. The Hall tensors for assumed scattering in r²SCAN, PBEsol, LAK, HSE06 and r²SCAN with spin–orbit coupling, at 295 K, and any bands' parts of them, come instead from further runs, in which our own code summed the weak-field limit of Chambers's formula over the sheets' triangles, with no orbits. Those sheets were cut at the usual accuracy, though in LAK and r²SCAN with spin–orbit coupling without the program's optional refinement.", "definitions": "The Hall tensor R is that of E = (R B) × J, and is negative for electrons. Its mean is a third of its trace. The Hall density is 1/|eR|, from that mean, and counts the carriers only for a single round pocket. ρλ is the resistivity times an equal path, and its mean is that of the mean conductivity. The Hall mobility is the size of the mean R over the mean resistivity, so in an anisotropic metal it mixes directions. It's left out where the anisotropy is extreme, or puts it above the mobility for every choice of axes. The ballistic conductance is per area of the named plane. x lies along a, y in the plane of a and b, and z at right angles to both.", "tests": "Our tests, as shares of a Hall tensor's largest component (or of 0.5e-10 m³/C, if that is more), for assumed scattering: in the main method, finer meshes and sheets moved about 4,000 metals' tensors at 0 K by a median 0.3%, about one in 100 by over 10%, and the worst by 56%. Our own sum over the triangles stands in for the orbits where the usual sheets failed, where ρλ differs over tenfold between directions, or where the tensors at 0 and 295 K lie very far apart. In PBEsol, VASP with BoltzTraP2 repeated 131 cells of up to 8 atoms within a median 2.5% for equal paths and 5% for equal times, though a tenth were over about 20% off, and the worst 73%. The finer settings moved the mean transverse magnetoresistance at 100 T nm by a median 0.3% of itself and up to 20%, where it's over 0.001%. HSE06's k-mesh is twice as coarse as the others', and neither it nor the phonons' meshes were tested.", "lab_check": "Our Hall coefficients missed their lab check, which was fixed beforehand for equal paths. In 15 nonmagnetic compounds at room temperature, two of them silicides and none an aluminide, the main method's differed from the measured ones by a median 59%, with one sign wrong, and 5 of 14 elements' signs were wrong too. For equal times the compounds' differed by 57%, with no sign wrong. With the phonons' own scattering they differed by 39%, with no sign wrong, in the 14 that gave a value. Most of the measurements are of films or were read off figures, and three doubtful ones were left out. Other studies of three of our worst misses, which we looked for only afterwards, differ from those used by up to tenfold and lie nearer to ours, so these figures may overstate our errors up to twofold.", "series": ["The In–Y system: Hall coefficients", "Crystals in Pm-3m with 3 In and 1 X in the primitive cell: Hall coefficients", "Crystals in Pm-3m with 1 Y and 3 X in the primitive cell: Hall coefficients"], "with_the_phonons'_scattering": {"method": "The linearised Boltzmann equation was solved at 295 K, at each functional's own 0 K lattice and without spin–orbit coupling, with harmonic phonons and their couplings from density-functional perturbation theory. It leaves out thermal expansion, anharmonicity, defects and all other scattering. The mean free path is ρλ over the resistivity, averaged over three axes.", "by_method": {"r²SCAN": {"Hall_coefficient_1e-10_m3_C": -3.39, "resistivity_uohm_cm": 13.4, "mean_free_path_nm": 8.41, "Hall_mobility_cm2_V_s": 25.0, "cell_lengths_A": [4.616, 4.616, 4.616]}, "PBEsol": {"Hall_coefficient_1e-10_m3_C": -3.16, "resistivity_uohm_cm": 12.6, "mean_free_path_nm": 8.76, "Hall_mobility_cm2_V_s": 25.0, "cell_lengths_A": [4.565, 4.565, 4.565]}, "RPBE": {"Hall_coefficient_1e-10_m3_C": -3.1, "resistivity_uohm_cm": 15.3, "mean_free_path_nm": 7.61, "Hall_mobility_cm2_V_s": 20.0, "cell_lengths_A": [4.71, 4.71, 4.71]}}, "the_resistivity's_lab_check": "This method missed its lab check. At room temperature the main method differed from the measured phonon-limited resistivities of 10 compounds by a factor of 1.6 on average (7 too low). Studies of one compound can differ by 70%. It differed from 16 less certain values, most of which include defects' resistance, by a factor of 1.9 on average (15 too low)."}, "Hall_coefficient_at_295_K_for_assumed_scattering_1e-10_m3_C": {"r²SCAN": {"equal_mean_free_paths": -0.925, "equal_relaxation_times": -3.52}, "PBEsol": {"equal_mean_free_paths": -0.296, "equal_relaxation_times": -3.31}, "LAK": {"equal_mean_free_paths": -1.61, "equal_relaxation_times": -3.81}, "HSE06": {"equal_mean_free_paths": -0.921, "equal_relaxation_times": -3.5}, "r²SCAN with spin–orbit coupling": {"equal_mean_free_paths": -0.807, "equal_relaxation_times": -3.6}}, "its_mean_for_equal_paths": {"sign": "All 5 methods with a value have it negative, though they share that assumption.", "range_across_methods_1e-10_m3_C": 1.31, "as_percent_of_their_mean_size": 140.0}, "from_that_mean": {"r²SCAN": {"sign": "as of electrons", "Hall_density_1e22_per_cm3": 6.74, "Hall_density_per_atom": 1.66, "Hall_mobility_for_each_nm_of_path_cm2_V_s": 0.822}, "PBEsol": {"sign": "as of electrons", "Hall_density_1e22_per_cm3": 21.1, "Hall_density_per_atom": 5.18, "Hall_mobility_for_each_nm_of_path_cm2_V_s": 0.264}, "LAK": {"sign": "as of electrons", "Hall_density_1e22_per_cm3": 3.87, "Hall_density_per_atom": 0.952, "Hall_mobility_for_each_nm_of_path_cm2_V_s": 1.38}, "HSE06": {"sign": "as of electrons", "Hall_density_1e22_per_cm3": 6.77, "Hall_density_per_atom": 1.67, "Hall_mobility_for_each_nm_of_path_cm2_V_s": 0.821}, "r²SCAN with spin–orbit coupling": {"sign": "as of electrons", "Hall_density_1e22_per_cm3": 7.74, "Hall_density_per_atom": 1.9, "Hall_mobility_for_each_nm_of_path_cm2_V_s": 0.708}}, "by_band_in_r²SCAN_for_equal_paths": {"about": "The bands near the Fermi level, upwards in energy, but for those with next to no part. Two that a screw axis sticks together on a face of the zone count as one.", "bands": [{"percent_of_the_conductivity": 78.4, "part_of_the_mean_Hall_coefficient_1e-10_m3_C": -0.072}, {"percent_of_the_conductivity": 21.6, "part_of_the_mean_Hall_coefficient_1e-10_m3_C": -0.854}]}, "magnetoresistance": {"about": "The rise of the resistivity in a field, in % and to no finer than 0.001, for equal paths. It depends only on the field times the path. A mean is over fields and currents along x, y and z. These values have no lab check.", "transverse_mean": {"r²SCAN": {"100 T nm": 1.6, "1000 T nm": 37.0}, "PBEsol": {"100 T nm": 1.9, "1000 T nm": 40.0}, "LAK": {"100 T nm": 1.5, "1000 T nm": 37.0}, "HSE06": {"100 T nm": 1.6, "1000 T nm": 37.0}, "r²SCAN with spin–orbit coupling": {"100 T nm": 1.6, "1000 T nm": 37.0}}, "longitudinal_mean": {"r²SCAN": {"100 T nm": 1.2, "1000 T nm": 22.0}, "PBEsol": {"100 T nm": 1.4, "1000 T nm": 23.0}, "LAK": {"100 T nm": 1.2, "1000 T nm": 22.0}, "HSE06": {"100 T nm": 1.2, "1000 T nm": 22.0}, "r²SCAN with spin–orbit coupling": {"100 T nm": 1.1, "1000 T nm": 22.0}}}, "Fermi_surface": {"r²SCAN": {"rho_lambda_1e-16_ohm_m2": 11.3, "mean_speed_1e5_m_s": 9.68, "ballistic_conductance_1e15_S_m2": {"(001)": 0.666, "(110)": 0.665, "(111)": 0.653}}, "PBEsol": {"rho_lambda_1e-16_ohm_m2": 11.2, "mean_speed_1e5_m_s": 9.12, "ballistic_conductance_1e15_S_m2": {"(001)": 0.667, "(110)": 0.666, "(111)": 0.656}}, "LAK": {"rho_lambda_1e-16_ohm_m2": 11.7, "mean_speed_1e5_m_s": 9.73, "ballistic_conductance_1e15_S_m2": {"(001)": 0.645, "(110)": 0.644, "(111)": 0.631}}, "HSE06": {"rho_lambda_1e-16_ohm_m2": 11.2, "mean_speed_1e5_m_s": 10.4, "ballistic_conductance_1e15_S_m2": {"(001)": 0.668, "(110)": 0.667, "(111)": 0.656}}, "r²SCAN with spin–orbit coupling": {"rho_lambda_1e-16_ohm_m2": 11.4, "mean_speed_1e5_m_s": 9.48, "ballistic_conductance_1e15_S_m2": {"(001)": 0.657, "(110)": 0.657, "(111)": 0.646}}}, "at_0_K": {"Hall_coefficient_1e-10_m3_C": {"r²SCAN": {"equal_mean_free_paths": -0.833, "equal_relaxation_times": -3.52}}, "largest_change_of_a_component_with_finer_meshes_and_sheets_in_r²SCAN": {"equal_mean_free_paths": {"1e-10_m3_C": 0.007, "percent_of_the_largest_component": 0.8}, "equal_relaxation_times": {"1e-10_m3_C": 0.002, "percent_of_the_largest_component": 0.1}}}, "copper_calculated_likewise": {"Hall_coefficient_at_295_K_1e-10_m3_C": {"with_the_phonons'_scattering": {"r²SCAN": -0.399, "PBEsol": -0.389, "RPBE": -0.477}, "equal_mean_free_paths": {"r²SCAN": -0.357, "PBEsol": -0.358, "LAK": -0.35, "HSE06": -0.375}, "equal_relaxation_times": {"r²SCAN": -0.452, "PBEsol": -0.453, "LAK": -0.444, "HSE06": -0.472}}, "transverse_magnetoresistance_at_100_T_nm_percent": {"r²SCAN": 0.027, "PBEsol": 0.027, "LAK": 0.027, "HSE06": 0.028}}, "structure_in_r²SCAN": {"conventional_cell": {"lengths_A": [4.6156, 4.6156, 4.6156], "angles_deg": [90.0, 90.0, 90.0]}, "primitive_vectors_A": [[4.6156, 0.0, 0.0], [0.0, 4.6156, 0.0], [0.0, 0.0, 4.6156]], "fractional_sites": [["Y", 0.0, 0.0, 0.0], ["In", 0.0, 0.5, 0.5], ["In", 0.5, 0.0, 0.5], ["In", 0.5, 0.5, 0.0]]}, "run_times": ["r²SCAN relaxation of the crystal, with a search for lower electronic states, in our DFT code (4 atoms): 54 s on 32 vCPUs (Intel Xeon).", "r²SCAN Fermi sheets at 295 K, with their orbits in a magnetic field, in our DFT code, in which at least one calculation stopped for want of memory: 24 s on 16 vCPUs (AMD EPYC).", "r²SCAN Fermi sheets at 295 K, with their orbits in a magnetic field, in our DFT code (4 atoms): 35 s on 16 vCPUs (Intel Xeon).", "r²SCAN Fermi sheets at 0 K, with their orbits in a magnetic field, in our DFT code, 2 runs (4 atoms): 21 to 30 s each on 16 vCPUs (Intel Xeon).", "PBEsol Fermi sheets at 295 K, with their orbits in a magnetic field, in our DFT code, in which at least one calculation stopped for want of memory: 20 s on 16 vCPUs (AMD EPYC 9755).", "PBEsol Fermi sheets at 295 K, with their orbits in a magnetic field, in our DFT code (4 atoms): 45 s on 16 vCPUs (Intel Xeon).", "LAK Fermi sheets at 295 K, with their orbits in a magnetic field, in our DFT code, in which at least one calculation stopped for want of memory: 23 s on 16 vCPUs (AMD EPYC).", "LAK Fermi sheets at 295 K, with their orbits in a magnetic field, in our DFT code (4 atoms): 25 s on 16 vCPUs (Intel Xeon).", "HSE06 Fermi sheets at 295 K, with their orbits in a magnetic field, in our DFT code, in which at least one calculation stopped for want of memory: 25 s on 16 vCPUs (AMD EPYC).", "HSE06 Fermi sheets at 295 K, with their orbits in a magnetic field, in our DFT code (4 atoms): 36 s on 16 vCPUs (AMD EPYC 9755).", "r²SCAN with spin–orbit coupling Fermi sheets at 295 K, with their orbits in a magnetic field, in our DFT code, in which at least one calculation stopped for want of memory: 56 s on 16 vCPUs (AMD EPYC).", "r²SCAN with spin–orbit coupling Fermi sheets at 295 K, with their orbits in a magnetic field, in our DFT code (4 atoms): 37 s on 16 vCPUs (Intel Xeon).", "r²SCAN phonons and their Hall coefficient, in our DFT code (4 atoms): 266 s on 32 vCPUs (AMD EPYC 9755).", "PBEsol relaxation of the crystal, with a search for lower electronic states, in our DFT code (4 atoms): 12 s on 32 vCPUs (AMD EPYC).", "PBEsol phonons and their Hall coefficient, in our DFT code (4 atoms): 194 s on 32 vCPUs (AMD EPYC 9755).", "RPBE relaxation of the crystal, with a search for lower electronic states, in our DFT code (4 atoms): 12 s on 32 vCPUs (AMD EPYC).", "RPBE phonons and their Hall coefficient, in our DFT code (4 atoms): 384 s on 32 vCPUs (Intel Xeon).", "r²SCAN Fermi sheets at 295 K, for the sum over their triangles, in our DFT code, 2 runs (4 atoms): 42 to 179 s each on 16 vCPUs (Intel Xeon).", "PBEsol Fermi sheets at 295 K, for the sum over their triangles, in our DFT code, 2 runs (4 atoms): 16 to 144 s each on 16 vCPUs (AMD EPYC).", "LAK Fermi sheets at 295 K, for the sum over their triangles, in our DFT code (4 atoms): 46 s on 16 vCPUs (AMD EPYC).", "HSE06 Fermi sheets at 295 K, for the sum over their triangles, in our DFT code, 2 runs (4 atoms): 24 to 95 s each on 16 vCPUs (AMD EPYC).", "r²SCAN with spin–orbit coupling Fermi sheets at 295 K, for the sum over their triangles, in our DFT code (4 atoms): 34 s on 16 vCPUs (Intel Xeon)."]}